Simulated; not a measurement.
{"material": "amorphous Ge₃₁Sb₂₃Te₃₀Se₁₆", "family": "infrared chalcogenide glasses", "design": {"base": "Ge", "second": "Te", "second_percent": 30, "third": "Se", "third_percent": 16, "fourth": "Sb", "fourth_percent": 23}, "nominal_atomic_percent": {"Ge": 31.0, "Sb": 23.0, "Se": 16.0, "Te": 30.0}, "method": "One cell of this glass, which learned potentials quenched from the melt and DFT then relaxed. One cell's values scatter about the glass's. The melts were cooled under a load, which was chosen to bring six trial glasses near their measured densities. So fast a quench leaves more disorder than a real glass has, and the composition may really crystallise or unmix. The cells were relaxed in r²SCAN+rVV10 at one k-point, without spin, first by VASP and then more tightly by our DFT code, which moved this cell's atoms by up to 2.03 Å. The density, the neighbours, the spectrum and HSE06's levels are our DFT code's, of the cells as it left them. The moduli, the formation energy and any dielectric constant are VASP's, of the cells as VASP had left them. A cell counts as relaxed if no force is over 0.15 eV/Å. A learned potential proposes how the ions follow a strain or a field, and directions in which it slides are pinned. That can leave one cell's modulus a fifth too high. The moduli are Voigt's averages, an upper bound. Neighbours are counted within 0.4 Å of the sum of their covalent radii but not across four-membered rings, and their means are over the atoms. The mean bond length averages each kind of bond's median. The formation energy is from the elements' crystals and molecules, whose runs had their own cutoff and k-meshes, with no correction. The electrons' responses are plain r²SCAN's. The spectrum is our DFT code's, of independent electrons on a 2×2×2 mesh, with the empty bands raised by HSE06's shift. Tauc's line is fitted where α is 100,000 to 400,000 per cm. The index is at 1550 nm, from that spectrum alone. The index leaves out the defects' absorption, below the Tauc gap or under 0.25 eV in r²SCAN. A nearly gapless cell's index can be a fifth from the others'. In plain r²SCAN this cell's gap is 0.49 eV at Γ, but 0.37 eV on the spectrum's mesh, so a gap at Γ overstates its band gap.", "check_against_measurements": {"summary": "Against measurements on chalcogenide films and glasses, this method's mean error, and its root-mean-square error in a change, were: density 3% low and 4% (32 cases, and 1 with no value); Young's modulus 14% low and 20% (32 cases); index 7% high and 11% (18 cases); dielectric constant κ 4% high and 24% (8 cases, and 2 with no value); Tauc gap 22% low and 29% (27 cases). Over amorphous materials of all sorts, they were 1% high and 2% for 50 bond lengths, and 1% high and 13% for 53 coordination numbers. Between like materials the Tauc gap did no better than predicting no change. There were too few cases to judge dielectric constant κ. No formation energy or thermal conductivity was compared. The check didn't have our DFT code's relaxation, spectra and levels, so the errors with those are untested.", "properties": {"density": {"bar": "met", "least_change_taken_as_resolved": "10%"}, "Young's modulus": {"bar": "missed, with an error in a change of 20%, against a bar of 13% and 44% for predicting no change", "least_change_taken_as_resolved": "22%"}, "refractive index": {"bar": "missed, with an error in a change of 11%, against a bar of 3.5% and 22% for predicting no change", "least_change_taken_as_resolved": "13%"}, "mean bond length": {"bar": "missed, with an error in a change of 2.7% among films, against a bar of 2% and 22% for predicting no change", "least_change_taken_as_resolved": "4%"}, "mean coordination number": {"bar": "missed, with an error in a change of 13% (15% among films), against a bar of 10% and 69% for predicting no change", "least_change_taken_as_resolved": "17%"}}, "failed": {"Tauc gap, between like materials": "an error in a change of 29%, against a bar of 9% and 24% for predicting no change"}}, "atoms_in_the_cell": {"Ge": 30, "Sb": 22, "Se": 16, "Te": 29}, "density_g_per_cm3": 5.402, "youngs_modulus_gpa": null, "mean_coordination": 2.907, "mean_bond_length_angstrom": 2.676, "formation_energy_ev_per_atom": 0.011, "refractive_index": 4.279, "tauc_gap_ev": 0.724, "bulk_modulus_gpa": null, "shear_modulus_gpa": null, "hse06_gap_between_levels_at_gamma_ev": 0.696, "failures": ["It gave no response to a field. The electrons didn't reach self-consistency."], "structure_from_the_learned_potential": {"cubic_cell_side_angstrom": 14.423, "positions_angstrom": {"Ge": [[0.767, 4.814, 10.116], [9.75, 6.037, 7.397], [12.091, 2.641, 6.216], [9.43, 0.286, 8.973], [8.863, 4.748, 13.021], [6.561, 0.989, 5.746], [1.994, 1.45, 11.731], [4.819, 0.542, 2.253], [7.794, 7.56, 7.572], [1.866, 8.401, 6.999], [13.124, 4.203, 4.234], [8.648, 2.292, 5.069], [9.189, 3.944, 3.232], [3.839, 11.121, 1.346], [7.271, 13.962, 7.756], [12.862, 9.731, 8.51], [8.251, 12.108, 2.287], [4.443, 10.738, 7.959], [6.32, 4.014, 7.878], [14.173, 1.894, 12.626], [13.162, 10.5, 6.065], [7.846, 7.005, 1.159], [13.705, 5.856, 6.488], [7.17, 3.41, 1.935], [6.592, 8.995, 0.303], [10.2, 0.318, 4.91], [1.633, 5.406, 14.024], [0.933, 9.386, 0.475], [10.251, 9.692, 5.339], [2.132, 2.992, 0.351]], "Sb": [[12.729, 10.257, 12.244], [8.066, 6.328, 3.811], [5.317, 0.224, 9.514], [5.761, 3.95, 10.525], [7.866, 12.976, 12.468], [12.668, 11.939, 3.646], [6.971, 11.198, 8.706], [5.506, 6.415, 6.864], [5.545, 12.202, 10.995], [9.607, 2.153, 12.947], [12.039, 0.269, 2.939], [10.914, 2.207, 10.357], [0.992, 13.9, 9.19], [7.3, 8.577, 10.009], [13.428, 6.285, 14.195], [2.295, 3.795, 4.92], [4.598, 7.978, 13.212], [11.787, 10.782, 1.148], [8.946, 3.423, 7.498], [1.025, 12.611, 3.817], [11.215, 6.367, 9.63], [4.802, 7.133, 9.608]], "Se": [[5.07, 14.011, 4.399], [2.511, 5.5, 11.791], [5.707, 9.994, 2.295], [6.962, 1.109, 1.394], [0.106, 1.699, 0.538], [7.898, 9.389, 6.07], [2.039, 10.358, 2.77], [14.063, 11.065, 10.133], [14.283, 8.092, 12.449], [3.951, 13.411, 0.668], [3.342, 2.468, 2.378], [2.052, 13.505, 11.507], [3.708, 2.041, 13.223], [12.876, 3.961, 8.043], [0.732, 11.991, 6.32], [4.909, 2.406, 6.788]], "Te": [[10.287, 13.544, 1.019], [7.059, 1.655, 11.807], [3.051, 9.374, 9.741], [10.024, 6.833, 14.114], [2.177, 5.628, 7.143], [0.066, 1.823, 5.031], [3.473, 13.278, 7.71], [8.813, 12.565, 4.933], [11.485, 14.379, 7.216], [13.871, 7.282, 8.891], [6.51, 4.938, 14.257], [13.178, 8.271, 1.931], [11.11, 6.865, 5.371], [4.042, 9.43, 5.773], [9.826, 12.499, 10.463], [0.074, 8.485, 5.005], [3.247, 6.908, 1.038], [5.731, 4.689, 3.708], [0.846, 5.288, 3.03], [9.465, 9.613, 2.671], [8.48, 10.316, 13.455], [13.127, 4.167, 11.908], [12.584, 0.163, 11.528], [1.996, 2.309, 9.287], [8.15, 5.51, 10.613], [10.544, 9.163, 9.672], [14.237, 11.85, 14.099], [11.52, 3.586, 2.111], [3.296, 10.454, 13.289]]}}, "structure_relaxed_by_dft": {"cubic_cell_side_angstrom": 14.453, "positions_angstrom": {"Ge": [[0.826, 5.043, 10.569], [9.688, 5.843, 7.085], [11.999, 2.867, 6.541], [9.335, 0.431, 9.147], [8.684, 4.561, 13.121], [6.512, 0.878, 5.824], [1.937, 1.425, 11.811], [4.714, 0.528, 2.424], [7.794, 7.386, 7.468], [1.814, 8.802, 6.887], [12.983, 4.201, 4.234], [8.505, 2.174, 4.957], [9.096, 3.794, 3.13], [4.06, 11.193, 1.57], [7.423, 13.89, 7.737], [11.455, 10.304, 7.284], [8.408, 12.111, 2.473], [4.622, 10.481, 7.973], [6.254, 3.777, 7.943], [14.184, 1.786, 12.845], [13.453, 10.743, 5.773], [7.718, 6.865, 1.175], [13.626, 6.468, 6.231], [7.04, 3.313, 1.868], [6.588, 8.979, 0.441], [10.211, 0.331, 5.05], [1.412, 5.486, 14.326], [1.157, 9.617, 0.434], [10.18, 9.257, 5.281], [2.157, 3.014, 0.555]], "Sb": [[13.58, 11.036, 11.59], [7.918, 6.125, 3.782], [5.337, 14.371, 9.465], [5.808, 3.655, 10.618], [8.042, 12.733, 12.444], [12.803, 11.947, 3.501], [7.19, 10.983, 8.66], [5.406, 6.238, 7.126], [5.745, 11.934, 10.931], [9.403, 1.991, 13.193], [12.092, 0.343, 3.107], [10.877, 2.219, 10.759], [0.977, 13.522, 9.004], [7.711, 8.47, 9.924], [12.952, 7.529, 12.979], [2.135, 4.193, 5.253], [4.56, 7.983, 13.437], [11.961, 10.926, 0.949], [8.876, 3.29, 7.349], [0.958, 12.881, 2.795], [11.325, 5.943, 9.23], [5.132, 7.104, 9.911]], "Se": [[5.183, 13.838, 4.431], [2.617, 5.564, 12.213], [5.887, 10.012, 2.501], [6.755, 1.061, 1.321], [0.136, 1.603, 0.726], [7.807, 9.064, 5.77], [2.256, 10.627, 3.003], [0.159, 11.032, 9.23], [0.632, 8.962, 12.293], [4.026, 13.419, 0.766], [3.128, 2.264, 2.721], [2.104, 13.534, 11.389], [3.625, 1.882, 13.415], [12.966, 4.107, 8.403], [0.656, 12.397, 6.01], [4.788, 2.292, 6.737]], "Te": [[10.383, 13.66, 1.186], [6.94, 1.334, 11.916], [3.212, 9.113, 9.741], [10.0, 6.426, 14.359], [1.796, 6.075, 7.411], [14.448, 2.144, 5.519], [3.523, 12.998, 7.67], [9.027, 12.491, 5.1], [11.47, 0.188, 7.418], [12.918, 8.119, 8.272], [6.287, 4.888, 14.279], [13.12, 8.187, 1.264], [10.966, 6.71, 4.931], [4.203, 9.231, 5.746], [9.91, 12.446, 10.328], [0.091, 8.551, 4.69], [3.26, 7.034, 1.24], [5.633, 4.476, 3.708], [0.741, 5.335, 3.118], [9.73, 9.644, 2.64], [8.567, 10.113, 13.616], [13.235, 4.136, 12.345], [12.537, 0.078, 11.734], [2.059, 2.745, 9.612], [8.283, 5.032, 10.587], [11.281, 9.367, 11.536], [0.118, 12.256, 0.111], [11.438, 3.28, 2.069], [3.527, 10.589, 13.518]]}}, "structure_as_vasp_had_left_it": {"cubic_cell_side_angstrom": 14.461, "positions_angstrom": {"Ge": [[0.973, 4.731, 10.279], [9.804, 6.051, 7.366], [12.104, 2.722, 6.206], [9.373, 0.423, 8.956], [8.807, 4.762, 13.17], [6.51, 1.126, 5.765], [1.818, 1.206, 11.58], [4.819, 0.66, 2.183], [7.852, 7.574, 7.689], [1.934, 8.358, 7.049], [13.103, 4.272, 4.115], [8.606, 2.386, 5.007], [9.252, 3.995, 3.166], [3.861, 11.269, 1.394], [7.371, 13.996, 7.619], [12.794, 9.544, 8.615], [8.226, 12.123, 2.323], [4.566, 10.661, 7.975], [6.345, 4.045, 7.956], [14.111, 1.664, 12.632], [13.28, 10.936, 6.21], [7.822, 7.059, 1.262], [13.852, 5.836, 6.663], [7.182, 3.445, 1.961], [6.615, 9.078, 0.38], [10.153, 0.407, 4.92], [1.627, 5.456, 14.157], [0.975, 9.507, 0.531], [10.358, 9.596, 5.423], [2.086, 2.978, 0.173]], "Sb": [[12.716, 10.205, 12.376], [8.151, 6.344, 3.899], [5.435, 0.156, 9.487], [5.88, 3.855, 10.609], [8.046, 12.947, 12.404], [12.68, 12.025, 3.649], [7.097, 11.116, 8.742], [5.511, 6.478, 7.001], [5.669, 12.18, 11.002], [9.598, 2.183, 13.057], [11.965, 0.31, 2.886], [10.872, 2.237, 10.484], [1.188, 13.534, 8.959], [7.289, 8.603, 10.126], [13.46, 6.431, 14.207], [2.299, 3.666, 4.857], [4.64, 8.081, 13.318], [11.774, 10.736, 1.203], [8.947, 3.467, 7.447], [0.925, 12.89, 3.372], [11.369, 6.019, 9.612], [4.732, 7.194, 9.724]], "Se": [[4.867, 14.304, 4.398], [2.498, 5.8, 11.94], [5.692, 10.091, 2.357], [7.03, 1.136, 1.437], [0.132, 1.618, 0.524], [7.957, 9.281, 6.043], [2.067, 10.564, 2.879], [13.779, 11.14, 10.195], [0.011, 8.261, 12.547], [4.03, 13.524, 0.603], [3.445, 2.658, 2.125], [2.065, 13.322, 11.403], [3.538, 2.107, 12.919], [13.027, 3.868, 8.107], [0.706, 12.718, 5.963], [4.849, 2.525, 6.823]], "Te": [[10.274, 13.509, 0.997], [7.051, 1.533, 11.968], [3.041, 9.467, 9.78], [10.027, 6.785, 14.266], [2.159, 5.505, 7.05], [14.403, 1.886, 4.905], [3.708, 13.231, 7.625], [8.795, 12.668, 4.94], [11.487, 0.106, 7.25], [14.11, 7.076, 9.123], [6.435, 4.954, 14.356], [13.263, 8.22, 2.004], [11.068, 6.905, 5.238], [4.12, 9.351, 5.762], [9.887, 12.528, 10.269], [0.061, 8.822, 5.169], [3.318, 6.957, 1.106], [5.836, 4.62, 3.852], [0.905, 5.392, 3.111], [9.491, 9.622, 2.771], [8.569, 10.329, 13.582], [13.37, 4.083, 11.974], [12.359, 0.008, 11.607], [1.595, 1.958, 9.115], [8.186, 5.456, 10.731], [10.64, 8.79, 10.097], [14.241, 11.92, 14.211], [11.533, 3.537, 1.962], [3.316, 10.532, 13.383]]}}, "notes_on_the_results": {"why_null": "Values of youngs_modulus_gpa, bulk_modulus_gpa and shear_modulus_gpa that aren't known to be sound are left out."}, "run_times": ["melt and quench on a learned NEP in LAMMPS, and an anneal on PET-MAD-S 1.6, 6 runs (97 to 103 atoms): 703 to 1,381 s each on 4 vCPUs (AMD EPYC, Intel Xeon).", "r²SCAN+rVV10 relaxation in our DFT code, 6 runs (97 to 103 atoms): 74 to 633 s each on 8 vCPUs (AMD EPYC, Intel Xeon).", "r²SCAN optical spectrum and HSE06 levels in our DFT code, 6 runs (97 to 103 atoms): 136 to 183 s each on 16 vCPUs (AMD EPYC, Intel Xeon)."]}